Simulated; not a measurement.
{"formula": "LiHF2", "space_group": "R-3m", "property": "lattice thermal conductivity", "of": {"temperature_K": 600}, "method": {"name": "the phonons' Boltzmann equation with three-phonon, four-phonon and isotope scattering, and wave-like tunnelling between branches, on forces from r²SCAN", "program": "The DFT code, phono3py 4.13 and FourPhonon 1.3, with our own scripts for the force constants", "known_error": "In our tests near 300 K, some in PBEsol, crystals that were too anharmonic for this method or had imaginary modes came out at 0.3 to 4 times the measured value."}, "notes": ["The crystal is taken as perfectly ordered, and any mixing of its elements on one kind of site, as in a solid solution, would usually lower the conductivity, and greatly if their masses differ widely.", "Wavevectors q are in the reciprocal axes of the conventional cell.", "The remaining notes are on the crystal's structure and ground state.", "The gap of a halide in r²SCAN is typically 25 to 35% too narrow, by our tests."], "caution": "Some of these results are doubtful; see the notes after them.", "structure": {"cell": {"a": 2.959, "c": 13.106}, "sites": [["Li", "3a", 0, 0, 0], ["H", "3b", 0, 0, 0.5], ["F", "6c", 0, 0, 0.4134]], "relaxed_in": "r²SCAN", "starting_structure": "a calculated one from the Materials Project"}, "values": {"conductivity_W_per_m_K": null}, "ground_state": {"method": "r²SCAN", "program": "dft", "energy_above_hull_meV_per_atom": 0, "magnetic_order": "none"}, "notes_on_the_results": {"notes": ["The conductivity isn't settled, since in displacements as large as thermal motion's at 600 K the cubic forces are 34.2% of the harmonic ones, and we trust force constants of the lattice at rest only up to 30%. The fitted force constants give no imaginary phonon.", "Its phonons' widths are on average 28.3% of their frequencies, counting none as over 100%, where we trust this perturbation theory only up to 8%. Without four-phonon scattering, whose calculated rates are unsure once they are so high, the mean width would be 11.9%. The solution itself came to 2.63 W/(m K), as a mean over directions. That and the figures below may be far off, and count as no values. In our tests, crystals that were too anharmonic mostly came out at 0.4 to 0.9 times their measured conductivities, but CuI at 4 times. The force constants were fitted to the forces in 108 randomly displaced supercells, with Born charges found by perturbation theory with r²SCAN.", "By direction, the solution came to 1.95 W/(m K) in the plane of a and b, and 3.99 along c.", "The heat capacity is 4.13 MJ/(m³ K). In displacements as large as classical thermal motion's, the cubic forces are 34% of the harmonic ones. The strongest bonds set that figure, which says little of a loosely held atom. Over all the modes, most of which carry little heat, the phonons' widths are on average 28.3% of their frequencies, and would be 11.9% without four-phonon scattering. Four-phonon collisions make 38% of the scattering of those that carry the heat.", "Half of the heat is carried by phonons below 111 cm⁻¹, and nine tenths below 254, in a spectrum that reaches 2334 and whose widest gap runs from 710 to 1170. Half is carried by free paths of over 1.9 nm, in modes that hold 2.4% of the heat capacity. Half is carried by phonons that are faster than 4.4 km/s, and half by those that live longer than 0.45 ps. These medians follow whichever modes still carry the heat, so more scattering can raise them. Those figures are of the mean over directions. In the worst one, half of the heat is carried by modes that hold 2.8% of the heat capacity, and the carriers' velocities have a median component that way of 2.5 km/s, and their lifetimes a median of 0.36 ps. In the best, those are 0.43%, 5.7 km/s and 0.73 ps.", "By frequency, in steps of 50 cm⁻¹ from zero, the shares of the heat are 10, 36, 20, 13, 11, 3, 0, 1 and 2%, with 4% above 450. By branch, counted from the lowest at each wavevector, the first 6 carry 22, 30, 25, 7, 7 and 0%, and the other 6 together 8%.", "These are the 8 modes with the largest shares of the heat on this mesh of 4,335 wavevectors, each with its number of equivalent wavevectors, its frequency, speed and lifetime, and their joint share: branch 2 at q = (1/17, 1/17, 1/5), ×12, 50 cm⁻¹, 7.2 km/s, 3.5 ps, 4.5%; branch 3 at q = (0, 1/17, 1/5), ×6, 54 cm⁻¹, 7.7 km/s, 3.3 ps, 3.0%; branch 3 at q = (1/17, 0, 1/5), ×6, 55 cm⁻¹, 7.6 km/s, 3.1 ps, 2.8%; branch 3 at q = (1/17, 0, 0), ×6, 44 cm⁻¹, 5.7 km/s, 3.8 ps, 2.4%; branch 3 at q = (0, 0, 1/5), ×2, 51 cm⁻¹, 9.9 km/s, 4.8 ps, 1.9%; branch 1 at q = (0, 2/17, 1/5), ×6, 52 cm⁻¹, 7.0 km/s, 2.9 ps, 1.6%; branch 2 at q = (2/17, 0, 1/5), ×6, 53 cm⁻¹, 7.1 km/s, 2.5 ps, 1.5%; branch 1 at q = (1/17, 2/17, 1/5), ×12, 60 cm⁻¹, 6.0 km/s, 1.6 ps, 1.3%. The modes nearest Γ also stand for the longer waves that the mesh misses, so their shares, and those of the lowest frequencies, depend on the mesh. The four-phonon rates are sampled at random, so the lifetime and share of a mode that is scattered mostly that way can be far off.", "It would be 88% higher without four-phonon scattering, the same with one isotope of each element, and 2% lower by relaxation times, which treat every collision as resisting the flow. The rise without four-phonon scattering is more than those collisions' share suggests, partly since it rests on modes with little other scattering, which are sampled coarsely. Tunnelling between modes gives 30% of it, or 0.79 W/(m K), which is left out of the shares of the heat above. Our own correction for the longest sound waves, which phono3py's mesh samples poorly, gives 4% of the conductivity. In grains of 100 nm, whose walls scatter every phonon, it is 2.51 W/(m K), or 95% as much. Of the heat in those grains, tunnelling aside, half is carried below 117 cm⁻¹ and nine tenths below 257, and the lowest three branches carry 77%. With the bulk crystal's tunnelling, the conductivity within such a grain is 1.90 W/(m K) along a, 1.90 along b and 3.74 along c. Tunnelling isn't calculated again for the mean values without four-phonon scattering, with one isotope of each element and in grains, but is held at 0.79 W/(m K).", "By the fitted force constants, the lowest optical mode at Γ is 164 cm⁻¹, moving the atoms mostly perpendicular to c, with 100% of its kinetic energy on F; and the lowest mode of the waves that double the cell, at q = (0, 0, 3/2), is 32 cm⁻¹, moving the atoms mostly perpendicular to c, with 84% of its kinetic energy on F and 16% on Li. Under 40 cm⁻¹ the fit can be off by tens of cm⁻¹, and can hide a weak instability.", "At 600 K its phonons are strongly damped. Heat then also shifts their frequencies, which is left out, and can change the value by a third or more. The widths and the four-phonon share may be too high, and the conductivity too low, since the crystal has stiff bonds, with phonons up to 2334 cm⁻¹, and where such bonds swing, as in a molecular ion, this method can overstate four-phonon scattering. Hydrogen's zero-point motion is large, and its effect on the force constants is left out. In our test, r²SCAN gave LiH 1.5 times its measured conductivity, and NaH 3 times a pressed pellet's.", "A separate calculation of its harmonic spectrum, by frozen waves, found no imaginary mode at its own wavevectors."]}, "run_times": {"this_property": ["Drawing of randomly displaced supercells: 1 s on 4 vCPUs (AMD EPYC).", "r²SCAN single point, 112 runs: from 5 s (16 atoms, 3×3×3 k-mesh) to 11 s (32 atoms, 20 k-points) on 4 vCPUs (AMD EPYC), summing to 14 min.", "r²SCAN DFPT permittivity and Born charges with their ground state (4 atoms, 256 k-points, further k-points of its own for the field's response): 7 s on 4 vCPUs (AMD EPYC).", "phono3py and FourPhonon, phonon Boltzmann transport with three-phonon scattering and randomly sampled four-phonon processes, after a fit of force constants to given forces (4 atoms, 4,335 three-phonon q-points): 5.7 min on 16 vCPUs (AMD EPYC).", "Together these used 2.4 vCPU-hours."]}}